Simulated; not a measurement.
{"formula": "Sb2S3", "space_group": "P-1", "property": "relaxed structure and formation energy", "method": {"name": "r²SCAN+rVV10", "program": "dft", "known_error": "On layered crystals in our tests, it missed measured formation enthalpies by 0.08 eV per atom and volumes by 1.9% on average. Its competing phases and elements may have used any of our builds. Put on one zero, their energies agreed within 0.13 meV per atom in nine of ten, but about one magnetic run in fifty ended in another state."}, "notes": ["DFT took every step of the relaxation. No distortion of lower symmetry was looked for, except any that an order of spins or orbitals brings, so the crystal may be unstable against one.", "The values with spin–orbit coupling rest on a further run, with no atom moved. All the others leave it out.", "The hull is built from a list of measured and predicted phases of these elements, in the same method. Most of those were relaxed by a learned potential and then loosely by DFT, which in a few left the potential's cell as it was.", "A label such as Sb1 counts that element's sites, in the structure's order.", "The formation energy is relative to rhombohedral Sb and orthorhombic S₈.", "The gap in r²SCAN+rVV10 is typically 20 to 30% too narrow, by our tests."], "values": {"formation_energy_eV_per_atom": -0.28, "energy_above_hull_meV_per_atom": 39, "cohesive_energy_eV_per_atom": 3.24, "band_gap_eV": 1.95, "gap_is_direct": false, "least_direct_gap_eV": 2.23, "density_g_per_cm3": 4.03, "volume_Å3_per_atom": 27.99, "magnetic_order": "none", "formation_energy_with_spin_orbit_eV_per_atom": -0.272, "band_gap_with_spin_orbit_eV": 1.92, "least_direct_gap_with_spin_orbit_eV": 2.19, "dimensions_of_bonding": 2, "is_polar": false, "nearest_neighbours_Å": {"Sb–S": 2.45}, "neighbours": {"Sb1": "4 S (3 at 2.45 to 2.48 and 1 at 3.29 Å) [SbS₃ trigonal pyramid; 2 more S at 3.59 to 3.61 Å]", "Sb2, Sb3 and Sb4": "3 S at 2.45 to 2.48 Å [SbS₃ trigonal pyramid]", "S1, S3, S4, S5 and S6": "2 Sb at 2.45 to 2.48 Å (97 to 105° apart)", "S2": "3 Sb (1 at 2.46, 1 at 2.48 and 1 at 3.29 Å, the nearest two 104° apart)"}, "shortest_distances_of_other_pairs_Å": {"Sb–Sb": 3.63}, "lowest_mixture_of_other_formulas": [{"formula": "Sb4S5", "space_group": "P2_1/m", "share_of_atoms": 0.6, "formation_energy_eV_per_atom": -0.246, "structure_is_by_analogy": true}, {"formula": "SbS2", "space_group": "C2/m", "share_of_atoms": 0.4, "formation_energy_eV_per_atom": -0.259, "structure_is_by_analogy": true}], "energy_above_that_mixture_meV_per_atom": -29}, "measured": ["Measured on Sb2S3 (Pnma): band gap 1.7 eV (0 K).", "Measured on Sb2S3 (orthorhombic, Pnma): band gap 1.7 eV (300 K).", "Measured on Sb2S3 (antimonite, Pnma): band gap 1.7 eV.", "Measured on Sb2S3 (Pnma): cohesive energy 3.12 eV per atom (heats of formation).", "Measured on Sb2S3 (stibnite, Pnma): density 4.63 g/cm³ (specific gravity of mineral).", "Measured on Sb2S3 (Pnma): density 4.64 g/cm³ (288 to 298 K).", "Measured on Sb2S3 (Pnma): formation enthalpy -129.7 kJ/mol (powder, 298 K, direct synthesis calorimetry).", "Measured on Sb2S3 (Pnma): formation enthalpy -36 kcal/mol (298 K).", "Measured on Sb2S3 (amorphous): formation enthalpy -147 kJ/mol (298 K).", "Measured on Sb2S3 (Pnma): smallest direct gap 1.72 eV (single crystal, optical absorption).", "Measured on Sb2S3 (Pnma): smallest direct gap 1.72 eV (single crystal, direct, optical absorption).", "Measured on Sb2S3 (Pnma): volume 24.36 Å³/atom (diffraction).", "Measured on Sb2S3 (Pnma): volume 24.33 Å³/atom (225 K, diffraction).", "Measured on Sb2S3 (Pnma): volume 24.37 Å³/atom (diffraction)."], "structure": {"cell": {"a": 6.211, "b": 8.804, "c": 10.501, "alpha": 100.19, "beta": 97.85, "gamma": 89.09}, "sites": [["Sb", "2i", 0.0624, 0.1378, 0.1507], ["Sb", "2i", 0.1632, 0.8184, 0.3454], ["Sb", "2i", 0.42, 0.6965, 0.6632], ["Sb", "2i", 0.3882, 0.3664, 0.8343], ["S", "2i", 0.0593, 0.0904, 0.3766], ["S", "2i", 0.0383, 0.27, 0.8752], ["S", "2i", 0.2321, 0.394, 0.2366], ["S", "2i", 0.2777, 0.4308, 0.6141], ["S", "2i", 0.3106, 0.7678, 0.8841], ["S", "2i", 0.4879, 0.892, 0.2608]], "relaxed_in": "r²SCAN+rVV10", "before_relaxation": {"source": "a guess, made by putting other elements into another crystal's structure, and relaxing or resizing it with learned potentials", "space_group": "P-1", "cell": {"a": 6.183, "b": 9.157, "c": 11.103, "alpha": 99.47, "beta": 102.37, "gamma": 90.43}, "sites": [["Sb", "2i", 0.022, 0.1502, 0.1621], ["Sb", "2i", 0.1431, 0.8281, 0.3367], ["Sb", "2i", 0.4232, 0.6702, 0.6597], ["Sb", "2i", 0.44, 0.3524, 0.8353], ["S", "2i", 0.0496, 0.0896, 0.3733], ["S", "2i", 0.0936, 0.2533, 0.873], ["S", "2i", 0.202, 0.3975, 0.2496], ["S", "2i", 0.3005, 0.4071, 0.6212], ["S", "2i", 0.3491, 0.748, 0.8709], ["S", "2i", 0.4486, 0.8967, 0.2445]]}}, "notes_on_the_results": {"notes": ["Through its 4 S, Sb1 shares corners with 5 Sb (Sb–S–Sb 97 to 132°). Through their 3 S, Sb2 and Sb4 each share corners with 4 Sb (Sb–S–Sb 97 to 132°). Through its 3 S, Sb3 shares corners with 3 Sb (Sb–S–Sb 97 to 105°).", "The strongest bonds, judged by their lengths, form layers, and the shortest contact between those is Sb–S at 3.29 Å.", "The crystal lies 39 meV per atom above another structure of this formula, one from the Materials Project in space group Pnma, whose strongest bonds, judged by their lengths, form chains. That structure has a formation energy of −0.319 eV per atom and 24.6 Å³ per atom, and is listed with 20 atoms in its primitive cell. On its own mesh of k-points, that structure's gap is 1.5 eV in r²SCAN+rVV10.", "No moments survive from a start with parallel spins.", "The band gap is indirect, from a point near k = (0.15, 0.01, −0.19) to the zone-boundary point k = (0.5, −0.5, 0). The least direct gap lies at a point near k = (−0.13, 0.12, 0.07). Here k is in the reciprocal axes of the conventional cell."]}, "run_times": {"relaxation_and_ground_state": ["The learned potential PET-MAD, first guess at the structure, which DFT may not use (20 atoms): 12 s on 4 vCPUs (Intel Xeon).", "r²SCAN+rVV10 single point, 2 runs (20 atoms, 16 k-points, spin-polarised): 7 to 9 s each on 16 vCPUs (AMD EPYC).", "r²SCAN+rVV10 single point (20 atoms, 12 k-points): 13 s on 4 vCPUs (AMD EPYC).", "r²SCAN+rVV10 relaxation, 7 runs (20 atoms): from 8 s (12 k-points, 2 steps) to 20 s (16 k-points, 12 steps) on 16 vCPUs (AMD EPYC), summing to 1.7 min.", "r²SCAN+rVV10 single point with band energies, 3 runs (20 atoms, 24 k-points): from 9 s (bands at 15 k-points) to 13 s (bands at 53 k-points) on 16 vCPUs (AMD EPYC), summing to 34 s.", "r²SCAN+rVV10+SOC single point with band energies (20 atoms, 12 k-points, bands at 15 k-points): 18 s on 16 vCPUs (AMD EPYC).", "Together these used 47 vCPU-minutes."]}}